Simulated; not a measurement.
{"formula": "InVO4", "space_group": "Cmcm", "property": "point defect", "of": {"defect": "interstitial O"}, "method": {"name": "HSE06 supercell at one k-point, with the atoms held where r²SCAN left them after a search in PBEsol, and corrected for its size", "program": "VASP 6.6.1, with our DFT code for the band gap and the permittivities, and pydefect 0.10.1 for the correction", "known_error": "This sort of defect wasn't checked systematically, but donors' levels deeper than 0.1 eV were 0.3 eV from measured ones on average, and anion vacancies' 0.5 eV."}, "notes": ["Charges from +2 to −2 were calculated, in a supercell of 72 atoms whose images lie 9.6 Å apart. There, at one mean-value k-point, away from Γ, VASP relaxed 16 defect structures with PBEsol, and then, with r²SCAN, the best at each charge that the defect held. A relaxation stops, often at its first step in the second functional, once it is predicted to gain under 4 meV more in the first or 8 meV in the second, and that gain is counted. One that runs out of steps may have up to 50 meV left. The size correction (after Kumagai and Oba) uses a static permittivity of 7.9 to 10.8 by axis.", "Each charge's spin was chosen in PBEsol, at a k-point that splits degenerate levels, so a higher one may be the true one. Only its likeliest places were calculated, so a lower one may have been missed. Only the nearest neighbours are listed, so longer bonds may be left out.", "In such a compound of V, HSE06's gap may be too wide as well as too narrow, and the levels' depths err with it.", "The remaining notes are on the crystal's structure and ground state.", "In our tests on thirteen oxides of pentavalent V, the gap in r²SCAN was from 13% narrower than the measured one to 30% wider, and more often wider."], "caution": "Some of these results are doubtful; see the notes after them.", "values": {"host_band_gap_eV": 4.71, "stable_charges": [1, 0, -2], "further_charges_may_be_stable": true, "transition_levels": [{"charges": "+1/0", "above_valence_band_eV": 1.74, "below_conduction_band_eV": 2.97}, {"charges": "0/-2", "above_valence_band_eV": 3.52, "below_conduction_band_eV": 1.19}]}, "structure": {"cell": {"a": 5.745, "b": 8.523, "c": 6.645}, "sites": [["In", "4a", 0, 0, 0], ["V", "4c", 0, 0.3599, 0.25], ["O", "8f", 0, 0.248, 0.0458], ["O", "8g", 0.2431, 0.9752, 0.25]], "relaxed_in": "r²SCAN", "starting_structure": "a measured one from the Crystallography Open Database"}, "ground_state": {"method": "r²SCAN", "program": "our DFT code", "energy_above_hull_meV_per_atom": 0, "magnetic_order": "none"}, "notes_on_the_results": {"notes": ["VASP then ran HSE06 on five of the defect's structures and on the perfect cell, with the atoms held. Those are the states that were stable in r²SCAN or might become so, and the hybrid hasn't tested any other charge. The valence-band top is the perfect cell's highest level, moved by r²SCAN's step from its k-point to the true top, and the gap of 4.7 eV is HSE06's by our DFT code.", "As the Fermi level rises through the gap, the defect's charge goes from +1 to 0, then −2. (+1/0) lies 1.74 eV above the valence-band top and 2.97 eV below the conduction-band bottom. (0/−2) lies 3.52 eV above the valence-band top and 1.19 eV below the conduction-band bottom. It takes more than one electron at once, but there the charge −1 lies 0.05 eV higher, so near that a negative U isn't shown.", "Counting from the valence-band top, the study from r²SCAN's energies, in the same gap, has (+1/0) at 1.69 eV; (0/−1) at 3.31 eV; (−1/−2) at 3.38 eV.", "At a charge of −2, it has 2 V at 1.91 Å and 1 In at 2.30 Å. At a charge of 0, it has 1 O at 1.46 Å. At a charge of +1, with one unpaired electron and 89% of the atoms' spin on two O, it has 1 O at 1.33 Å.", "At a charge of +1, HSE06 leaves a force of 1.0 eV/Å, net of any in the perfect cell, on an atom, so that state might gain up to some tenths of an eV by relaxing."]}, "run_times": {"this_property": ["Our DFT code, r²SCAN single point (12 atoms, 60 k-points): 9 s on 4 vCPUs (Intel Xeon Platinum 8375C).", "Our DFT code, HSE06 single point with band energies (12 atoms, 45 k-points, bands at 1 k-point): 47 s on 16 vCPUs (Intel Xeon).", "Our DFT code, r²SCAN single point with band energies (12 atoms, 180 k-points, bands at 4 k-points): 18 s on 4 vCPUs (Intel Xeon).", "Our DFT code, r²SCAN DFPT Γ-point phonons, permittivity and Born charges with their ground state (12 atoms, 60 k-points, further k-points of its own for the field's response): 28 s on 16 vCPUs (AMD EPYC).", "pydefect, finite-size charge corrections, 19 runs: 2 to 3 s each on 4 vCPUs (AMD EPYC), summing to 45 s.", "Its runs, timed or not, include those on the perfect crystal, and the semilocal search for the defect's structures."]}}